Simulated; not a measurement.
{"formula": "SrPtIn", "space_group": "P2_1/m", "property": "Bader charges", "method": {"name": "r²SCAN, with Bader's analysis of the density", "program": "our DFT code", "known_error": "In our tests on over 100 crystals, our DFT code's and VASP's mean charges of an element differed by 0.01 e in the median, and by about 0.3 e at most, in perchlorates, where our DFT code's match a calculation with all the electrons."}, "notes": ["Sites are numbered by element in the order of the structure's list, and are given only where an element's atoms differ by 0.05 e or more.", "A Bader charge is not an oxidation state: in a salt it's usually smaller, and in an alloy it also counts how the atoms share the space.", "Our own script averages the atoms' charges, and gives any maximum of the density on a bond between two like atoms of a non-metal or metalloid to those atoms.", "Electrons between the atoms, as in an electride, count as an atom's unless the density has a maximum there.", "The values leave out spin–orbit coupling."], "caution": "The crystal's structure or ground state is in some doubt; see the notes after the results.", "values": {"mean_charges_e": {"Sr": 1.36, "Pt": -1.57, "In": 0.21}, "charges_of_unlike_sites_e": {"In1": 0.12, "In2": 0.25, "In3": 0.25}, "mean_basin_volumes_Å3": {"Sr": 18.8, "Pt": 31.5, "In": 23.2}}, "structure": {"cell": {"a": 7.606, "b": 4.502, "c": 12.884, "beta": 89.84}, "sites": [["Sr", "2e", 0.0248, 0.25, 0.124], ["Sr", "2e", 0.1491, 0.25, 0.4214], ["Sr", "2e", 0.5272, 0.25, 0.2095], ["Pt", "2e", 0.2802, 0.25, 0.9238], ["Pt", "2e", 0.7246, 0.25, 0.4068], ["Pt", "2e", 0.7691, 0.25, 0.7473], ["In", "2e", 0.1421, 0.25, 0.7044], ["In", "2e", 0.51, 0.25, 0.5859], ["In", "2e", 0.6518, 0.25, 0.956]], "relaxed_in": "r²SCAN", "starting_structure": "a calculated one from the Alexandria database"}, "ground_state": {"method": "r²SCAN", "program": "our DFT code", "energy_above_hull_meV_per_atom": 15, "magnetic_order": "none"}, "notes_on_the_results": {"notes": ["The remaining notes are on the crystal's structure and ground state.", "The crystal lies 15 meV per atom above another structure of this formula, one from the Materials Project in space group Pnma."]}, "run_times": {"this_property": ["Our DFT code, r²SCAN single point with Bader charges (18 atoms, 192 k-points): 48 s on 16 vCPUs (Intel Xeon)."]}}